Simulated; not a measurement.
{"formula": "MoSe2", "space_group": "P6_3/mmc", "property": "point defect", "of": {"defect": "interstitial Mo"}, "method": {"name": "DD-RSH-CAM supercell at one k-point, with the atoms relaxed from where r²SCAN+rVV10 left them after a search in PBEsol, and corrected for its size, with r²SCAN+rVV10's changes of energy in a larger supercell of 114 atoms", "program": "VASP 6.6.1, with our DFT code for the band gap and the permittivities, and pydefect 0.10.1 for the correction", "known_error": "This sort of defect wasn't checked systematically, but donors' levels deeper than 0.1 eV were 0.4 eV from measured ones on average, and anion vacancies' 0.2 eV; those tests had no larger supercell and no relaxation in the hybrid."}, "notes": ["Charges from +5 to −4 were calculated, in a supercell of 54 atoms whose images lie 9.9 Å apart. There, at one mean-value k-point, away from Γ, VASP relaxed 31 defect structures with PBEsol, and then, with r²SCAN+rVV10, the best at each charge that the defect held. A relaxation stops, often at its first step in the second functional, once it is predicted to gain under 4 meV more in the first or 8 meV in the second, and that gain is counted. One that runs out of steps may have up to 50 meV left. The size correction (after Kumagai and Oba) uses a static permittivity of 6.8 to 16.4 by axis.", "Each charge's spin was chosen in PBEsol, at a k-point that splits degenerate levels, so a higher one may be the true one. Only the nearest neighbours are listed, so longer bonds may be left out."], "caution": "Some of these results are doubtful; see the notes after them.", "structure": {"cell": {"a": 3.305, "c": 13.092}, "sites": [["Mo", "2c", "1/3", "2/3", 0.25], ["Se", "4f", "1/3", "2/3", 0.6234]], "relaxed_in": "r²SCAN+rVV10", "starting_structure": "a calculated one from the Materials Project"}, "values": {"host_band_gap_eV": 1.38, "stable_charges": null, "transition_levels": [{"charges": "+3/+2", "above_valence_band_eV": null, "below_conduction_band_eV": null}, {"charges": "+2/+1", "above_valence_band_eV": null, "below_conduction_band_eV": null}, {"charges": "+1/-1", "above_valence_band_eV": null, "below_conduction_band_eV": null}, {"charges": "-1/-3", "above_valence_band_eV": null, "below_conduction_band_eV": null}]}, "ground_state": {"method": "r²SCAN+rVV10", "program": "our DFT code", "energy_above_hull_meV_per_atom": 0, "magnetic_order": "none"}, "notes_on_the_results": {"notes": ["VASP then relaxed the perfect cell and nine of the defect's structures in DD-RSH-CAM, on the same lattice but without dispersion forces. The perfect cell's atoms moved by up to 0.03 Å, which gained 0.26 eV, and the defect's structures were given the same moves beforehand. The valence-band top is the perfect cell's highest level, moved by r²SCAN's step from its k-point to the true top. The gap of 1.38 eV is DD-RSH-CAM's by our DFT code on r²SCAN's structure, plus the 0.02 eV by which relaxing widened it at the cell's k-point. DD-RSH-CAM's share of exact exchange falls from 100% at short range to 8% at long range, which is the inverse of the crystal's electronic permittivity, and is half way between at 0.4 Å. Where a band edge is made of d levels whose shell isn't full, DD-RSH-CAM's gap can be far too wide: by 1 to 3 eV in the monoxides from MnO to NiO (Liu et al., 2020, J. Phys.: Condens. Matter 32, 015502). In our tests it is 0.7 eV too wide in TiO₂, whose shell is empty, and in LiCoO₂, whose cobalt has no moment, it is 6.5 eV where HSE06 gives 4.2.", "The study in r²SCAN has these doubts. A separate search, for the crystal's doping limits, found this defect lower in the first supercell, with a formation energy at the valence-band top of 2.73 eV at a charge of +2. So which charges are stable isn't settled, nor is any level or energy that this undercuts. The hybrid started only from its structures, so a level beside a charge of +2 and +1 isn't settled here either.", "At a charge of 0 and −2 it was run only without spin, between two states that have spin. So a lower state there may have been missed, and the level that skips it isn't settled.", "A carrier is widely spread in the hybrid. In so small a cell its exchange with itself and the size correction then make its level too deep, so that isn't settled.", "With r²SCAN+rVV10, VASP also relaxed the states that are stable or nearly so in a larger supercell, of 114 atoms whose images lie 14.4 Å apart, and corrected them likewise. That changed their energies by +0.33 eV at +3, +0.10 eV at +2, −0.08 eV at +1, −0.20 eV at 0, 0.00 eV at −1, +0.08 eV at −2, +0.34 eV at −3 and +0.51 eV at −4. DD-RSH-CAM wasn't run in that cell, and its energies at those charges are given the same changes. A still larger cell might move a level by up to as much again, either way.", "As the Fermi level rises through the gap, the defect's charge seems to go from +3 to +2, then +1, then −1, then −3. (+3/+2) isn't settled, and came out 0.37 eV above the valence-band top and 1.02 eV below the conduction-band bottom. (+2/+1) isn't settled, and came out 0.81 eV above the valence-band top and 0.57 eV below the conduction-band bottom. (+1/−1) isn't settled, and came out 1.25 eV above the valence-band top and 0.13 eV below the conduction-band bottom. It takes more than one electron at once, but there the charge 0 lies 0.03 eV higher, so near that a negative U isn't shown. (−1/−3) isn't settled, and came out 1.29 eV above the valence-band top and 0.09 eV below the conduction-band bottom. It takes more than one electron at once (negative U), and there the charge −2 lies 0.22 eV higher.", "Counting from the valence-band top, the study from r²SCAN+rVV10's energies, in HSE06's gap of 1.4 eV, has (+3/+2) at 0.34 eV; (+2/+1) at 0.66 eV; (+1/0) at 1.15 eV; (0/−1) at 1.19 eV; (−1/−2) at 1.36 eV. That puts (+3/+2) 1.06 eV, (+2/+1) 0.73 eV, (+1/0) 0.24 eV, (0/−1) 0.21 eV and (−1/−2) 0.03 eV below HSE06's conduction-band bottom. Not all of that study's levels are settled.", "At a charge of +3, with three unpaired electrons and 74% of the atoms' spin on one Mo, it has 6 Se at 2.57 Å. At a charge of +2, with two unpaired electrons and 68% of the atoms' spin on one Mo, it has 6 Se at 2.57 Å. At a charge of +1, with one unpaired electron and 47% of the atoms' spin on one Mo, it has 6 Se at 2.56 Å. At a charge of −1, with one unpaired electron and 42% of the atoms' spin on one Mo, it has 4 Se at 2.35 Å. At a charge of −3, with one unpaired electron and 35% of the atoms' spin on one Mo, it has 4 Se at 2.37 to 2.41 Å and 1 Mo at 2.79 Å.", "The defect's own relaxation in DD-RSH-CAM gained 0.01 eV at +4, 0.01 eV at +3, 0.01 eV at +2, 0.01 eV at +1, 0.02 eV at 0, 0.02 eV at −1, 0.03 eV at −2, 0.11 eV at −3 and 0.03 eV at −4. At a charge of −3 a carrier has a wide orbital, which in so small a cell gains up to 0.14 eV too much by exchange with itself, so it may be bound that much less.", "The following capture's numbers are only for information, and aren't settled, since its level isn't. At a charge of +1 the defect can capture a hole from the valence-band top, which frees 0.81 eV. The atoms then move, by 1.1 amu^½ Å in mass-weighted distance, and give 0.04 eV to phonons, so the emission peaks at 0.77 eV. They relax too little within the cell for the phonons' energy to be told from noise, but by a classical estimate the band is 0.11 eV wide at half its height at 300 K. As it came, that energy is 24 meV, for a Huang–Rhys factor of 1.7, which is only for information. The two states' parabolas cross 3.7 eV up, which is the classical barrier to capture without light. Any error in DD-RSH-CAM's gap passes into these energies.", "Where Mo has a partly filled d or f shell, its levels are less sure, since its starting structures and spins are r²SCAN's, and a hybrid too can misplace such a shell. That near the conduction-band bottom, and at so high a charge, (−1/−3) may not lie in the gap at all, given the error of the correction for the cell's size.", "The remaining notes are on the crystal's structure and ground state.", "At its size, the gap in r²SCAN+rVV10 is typically 20 to 40% too narrow, by our tests, and can be under half the real one."]}, "run_times": {"this_property": ["Our DFT code, r²SCAN DFPT permittivity and Born charges with their ground state (6 atoms, 300 k-points, 300-point k-mesh for the density and further k-points of its own for the field's response): 25 s on 16 vCPUs (Intel Xeon).", "Our DFT code, RPA@r²SCAN dielectric matrix at one q-point with its ground state (6 atoms, 9 k-points, 1,112 empty bands, 150 eV screening cutoff): 13 s on 16 vCPUs (Intel Xeon).", "Our DFT code, DD-RSH-CAM single point, 2 runs (6 atoms, 128 k-points): 33 to 66 s each on 16 vCPUs (Intel Xeon).", "Our DFT code, DD-RSH-CAM's screened stand-in single point with band energies (6 atoms, 128 k-points, bands at 3 k-points): 2.2 min on 16 vCPUs (Intel Xeon).", "Our DFT code, r²SCAN single point, 2 runs (6 atoms): 9 s (98 k-points) and 13 s (363 k-points) on 4 vCPUs (Intel Xeon).", "Our DFT code, r²SCAN single point with band energies, 3 runs (6 atoms): from 6 s (243 k-points, bands at 4 k-points) to 12 s (98 k-points, bands at 18 k-points) on 4 vCPUs, summing to 26 s.", "Our DFT code, HSE06 single point with band energies (6 atoms, 128 k-points, bands at 3 k-points): 28 s on 16 vCPUs (AMD EPYC).", "Our DFT code, r²SCAN DFPT Γ-point phonons, permittivity and Born charges with their ground state (6 atoms, 300 k-points, 300-point k-mesh for the density and further k-points of its own for the field's response): 25 s on 16 vCPUs (AMD EPYC).", "pydefect, finite-size charge corrections, 52 runs: 2 to 5 s each on 4 vCPUs, summing to 2.3 min.", "Its runs, timed or not, include those on the perfect crystal, and the semilocal search for the defect's structures."]}}